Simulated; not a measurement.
{"formula": "CdO", "space_group": "R3m", "property": "relaxed structure and formation energy", "method": {"name": "r²SCAN", "program": "dft", "known_error": "On oxides and halides in our tests, it missed measured formation enthalpies by 0.07 eV per atom and volumes by 1% on average. Its competing phases and elements may have used any of our builds. Put on one zero, their energies agreed within 0.13 meV per atom in nine of ten, but about one magnetic run in fifty ended in another state."}, "notes": ["A learned potential took the relaxation's first steps, and DFT finished it. No distortion of lower symmetry was looked for, except any that an order of spins or orbitals brings, so the crystal may be unstable against one.", "The hull is built from a list of measured and predicted phases of these elements, in the same method. Most of those were relaxed by a learned potential and then loosely by DFT, which in a few left the potential's cell as it was.", "A label such as Cd1 counts that element's sites, in the structure's order.", "The formation energy is relative to hcp Cd and O₂ molecules.", "The gap of an oxide of Zn, Cd, In or tetravalent Sn in r²SCAN is often half the real one."], "caution": "Some of these results are doubtful; see the notes after them.", "values": {"formation_energy_eV_per_atom": -1.173, "energy_above_hull_meV_per_atom": 84, "cohesive_energy_eV_per_atom": 3.13, "band_gap_eV": 0.12, "gap_is_direct": true, "least_direct_gap_eV": 0.12, "density_g_per_cm3": 6.54, "volume_Å3_per_atom": 16.3, "magnetic_order": "none", "dimensions_of_bonding": 3, "is_polar": true, "nearest_neighbours_Å": {"Cd–O": 2.19}, "neighbours": {"Cd1": "4 O (3 at 2.19 and 1 at 2.20 Å) [CdO₄ tetrahedron]", "Cd2": "4 O (3 at 2.19 and 1 at 2.21 Å) [CdO₄ tetrahedron]", "Cd3": "4 O (3 at 2.19 and 1 at 2.20 Å) [CdO₄ tetrahedron]", "O1": "4 Cd (3 at 2.19 and 1 at 2.20 Å)", "O2": "4 Cd (3 at 2.19 and 1 at 2.21 Å)", "O3": "4 Cd (3 at 2.19 and 1 at 2.20 Å)"}, "shortest_distances_of_other_pairs_Å": {"Cd–Cd": 3.55}, "lowest_mixture_of_other_formulas": [{"formula": "Cd4O3", "space_group": "R-3m", "share_of_atoms": 0.7, "formation_energy_eV_per_atom": -1.024, "structure_is_from": "Alexandria"}, {"formula": "CdO2", "space_group": "Pa-3", "share_of_atoms": 0.3, "formation_energy_eV_per_atom": -0.67, "structure_is_from": "the Materials Project"}], "energy_above_that_mixture_meV_per_atom": -255}, "measured": ["Measured on CdO (Fm-3m): cohesive energy 147.5 kcal/mol (atomization energy per formula unit).", "Measured on CdO (Fm-3m): cohesive energy 148 kcal/mol (six-coordinate structure).", "Measured on CdO (rock salt, Fm-3m): cohesive energy 147.5 kcal/mol.", "Measured on CdO (Fm-3m): density 8 g/cm³.", "Measured on CdO (rock-salt, Fm-3m): density 8.15 g/cm³.", "Measured on CdO (cubic, Fm-3m): formation enthalpy -258.4 kJ/mol, or -1.339 eV/atom (298 K).", "Measured on CdO (cubic, Fm-3m): formation enthalpy -60.86 kcal/mol (298 K).", "Measured on CdO (cubic, Fm-3m): formation enthalpy -258.4 kJ/mol (298 K).", "Measured on CdO (Fm-3m): optical gap 2.1 eV (mostly optical values, may exceed electronic gap).", "Measured on CdO (Fm-3m): optical gap 2.29 eV (polycrystal, direct, Burstein-shifted, electron concentration 0.9 to 1.6e20 cm-3, photocurrent quantum yield spectra).", "Measured on CdO (Fm-3m): optical gap 2.5 eV.", "Measured on CdO (rocksalt, Fm-3m): smallest direct gap 2.3 eV (optical band gap).", "Measured on CdO (Fm-3m): smallest direct gap 2.35 eV (295 K).", "Measured on CdO (Fm-3m): smallest direct gap 2.29 eV (polycrystal, Burstein-shifted, degenerate n-type, 0.9-1.6e20 electrons per cm3, photocurrent quantum-yield spectra).", "Measured on CdO (Fm-3m): volume 12.95 Å³/atom (diffraction).", "Measured on CdO (Fm-3m): volume 12.94 Å³/atom (diffraction)."], "structure": {"cell": {"a": 3.618, "c": 25.872}, "sites": [["Cd", "3a", 0, 0, 0], ["Cd", "3a", 0, 0, 0.2219], ["Cd", "3a", 0, 0, 0.4441], ["O", "3a", 0, 0, 0.0852], ["O", "3a", 0, 0, 0.3075], ["O", "3a", 0, 0, 0.5293]], "relaxed_in": "r²SCAN", "before_relaxation": {"source": "a calculated one from the Alexandria database", "space_group": "R3m", "cell": {"a": 3.666, "c": 26.467}, "sites": [["Cd", "3a", 0, 0, 0], ["Cd", "3a", 0, 0, 0.222], ["Cd", "3a", 0, 0, 0.4442], ["O", "3a", 0, 0, 0.0845], ["O", "3a", 0, 0, 0.3068], ["O", "3a", 0, 0, 0.5287]]}}, "notes_on_the_results": {"notes": ["With a gap as narrow as this crystal's, r²SCAN can put the wrong valley lowest, as it does in Ge.", "Through its 4 O, each Cd shares corners with 12 Cd (Cd–O–Cd 108 to 111°).", "The crystal lies 84 meV per atom above another structure of this formula, a measured one (COD 9006671) in space group Fm-3m. That structure has a formation energy of −1.257 eV per atom and 13.0 Å³ per atom, and is listed with 2 atoms in its primitive cell. On its own mesh of k-points, that structure's gap is 0.1 eV in r²SCAN (a full calculation, which looks between those k-points, may find it up to 1 eV narrower, or closed).", "No moments survive from a start with parallel spins.", "The band gap is direct, at Γ."]}, "run_times": {"relaxation_and_ground_state": ["The learned potential PET-MAD, first guess at the structure, which DFT may not use (6 atoms): 11 s on 4 vCPUs (AMD EPYC).", "r²SCAN single point, 5 runs (6 atoms): from 7 s (121 k-points, light settings) to 11 s (432 k-points) on 4 vCPUs (AMD EPYC), summing to 46 s.", "r²SCAN relaxation (6 atoms, 242 k-points, 5 steps): 11 s on 4 vCPUs (AMD EPYC).", "r²SCAN single point with band energies, 2 runs (6 atoms, 338 k-points): 9 s (bands at 3 k-points) and 15 s (bands at 156 k-points) on 4 vCPUs (AMD EPYC).", "Together these used 6.1 vCPU-minutes."]}}